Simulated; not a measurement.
{"formula": "MgPdZn", "space_group": "Cmcm", "property": "optical response and colour of a metal", "method": {"name": "r²SCAN", "program": "dft", "known_error": "In our tests on 21 metals, its reflectance near 633 nm missed the measured one by 4 percentage points in the median, but by 19 to 28 in copper, TiN and AuAl₂, and in an earlier test by 38 in VN."}, "notes": ["The spectrum is that of independent particles, without local fields or spin–orbit coupling. The free electrons' damping isn't calculated, but taken as 0.1 eV. The transitions between bands are smeared by 0.1 eV, and their lifetimes, which would smooth peaks and dips, are left out.", "A reflectance is a flat surface's at normal incidence, and the colour is that of its mirror reflection in daylight. They and ε are means over polarisations. The film is free-standing and has that mean ε, and the sunlight is AM1.5G. The sphere is far smaller than the wavelength, and a value for a range is a mean over photon energy.", "The lowest plasmon is taken as the first energy at which ε₁ rises through zero with an ε₂ under 2, or under 5 if that zero is sharp. The strongest peak of energy loss can lie far higher. Over 8 eV ε₁ often grazes zero, so the plasmon can be many eV wide, and another zero could have counted. Its energy hasn't been tested against measurement."], "caution": "The crystal's structure or ground state is in some doubt; see the notes after the results.", "structure": {"cell": {"a": 3.575, "b": 12.574, "c": 4.064}, "sites": [["Mg", "4c", 0, 0.0812, 0.25], ["Pd", "4c", 0, 0.406, 0.25], ["Zn", "4c", 0, 0.7505, 0.25]], "relaxed_in": "r²SCAN", "starting_structure": "a calculated one from the Alexandria database"}, "values": {"unscreened_plasma_energy_of_free_electrons_eV": 6.39, "least_unscreened_plasma_energy_over_polarisations_eV": 5.44, "polarisation_of_plasmon_and_onset": "along a", "lowest_plasmon_eV": 9.83, "interband_onset_eV": null, "reflectance_percent": {"450 nm": 55, "550 nm": 69, "633 nm": 77, "650 nm": 78}, "permittivity_at_633_nm": {"ε1": -15, "ε2": 11}, "interband_ε2": {"0.5 eV": 53, "0.75 eV": 63, "1 eV": 47, "1.25 eV": 31, "1.5 eV": 19, "2 eV": 9.9, "3 eV": 7.7, "5 eV": 5.2}, "plasmonic_quality_−ε1/ε2_at_633_nm": 1.4, "colour_CIELAB": {"L*": 87, "a*": 2, "b*": 13, "C*": 13}, "sunlight_absorbed_by_an_opaque_piece_percent": 26, "daylight_through_a_10_nm_film_percent": 37, "width_of_hyperbolic_range_eV": 0.0, "absorption_of_a_small_sphere_in_water_um2_per_um3": {"400 to 700 nm": 25, "700 to 1350 nm": 2.5}, "mean_interband_ε2_from_800_to_2500_nm": 44}, "ground_state": {"method": "r²SCAN", "program": "dft", "energy_above_hull_meV_per_atom": 21, "magnetic_order": "none"}, "notes_on_the_results": {"notes": ["The free electrons' plasma energy is 6.39 eV (7.1 along a, 5.4 along b and 6.5 along c). The plasmon is given for light polarised along a, where the crystal conducts best. With the transitions between bands, the lowest plasmon lies at 9.83 eV, where that polarisation's ε₁ rises through zero and ε₂, with the free electrons' part, is 1.8.", "Up to 8 eV, the mean ε₂ of the transitions between bands has a local peak of 66 at 0.7 eV. For light polarised along a, the ε₂ of the transitions between bands is already over 1 at 0.3 eV, the lowest energy that is looked at, so no onset is given. A clear window, in which it stays under 1 just above the plasmon, is looked for only where the plasmon lies under 5 eV.", "At 633 nm, by axis, ε is −14 + 6.2i along a, −14 + 16i along b and −17 + 11i along c. Depending on the polarisation, it reflects 82% along a, 70% along b and 78% along c, a contrast of 12 points.", "The absorption of a small sphere of it in water has no strong, clear peak between 0.5 and 5 eV, but rises to 101 μm² per μm³ by 5 eV. The sphere's plasmon needs ε₁ near −3.5 and a small ε₂.", "The remaining notes are on the crystal's structure and ground state.", "Learned potentials relaxed some other structures of this formula and put them higher, and DFT didn't calculate them, so one may still be lower."]}, "run_times": {"this_property": ["r²SCAN single point with independent-particle optics (6 atoms, 672 k-points, 336-point k-mesh for the optics, 81 bands, k·p interpolation between the k-points): 47 s on 4 vCPUs (AMD EPYC)."]}}